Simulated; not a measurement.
{"formula": "SrMn(PO4)2", "space_group": "C2/m", "property": "magnetocrystalline anisotropy and orbital moments", "method": {"name": "r²SCAN with spin–orbit coupling, in the projected form, by second variation", "program": "dft", "known_error": "On insulators with first-row d³ or high-spin d⁵ ions in our tests, it missed the measured anisotropy by up to 0.35 meV per magnetic atom. On eight of those in the DFT code, second variation missed by up to 0.13 meV, which was half of that crystal's measured value, and gave the wrong sign for one with a tiny anisotropy. r²SCAN has no unique form for spins that can tilt. On 60 random magnets with small cells, in the DFT code but with older PAW data and coarser k-meshes, the spin–orbit part in its multicollinear form, which we trust less, differed from the projected form's by a median of 21%, and had the other sign for 6. In the projected form, second variation came within 10% of self-consistent runs for 56 of the 58 of those that had both."}, "notes": ["These values belong to the calculated collinear order, which may well not be the real one, and another order would have others.", "In the calculated order, spins are opposed in half of the Mn–Mn pairs at 4.69 Å and in all at 5.12 Å. The real crystal's pattern can be another.", "The anisotropy is for 0 K, and includes the dipolar energy. We haven't tested the orbital moments against measurements.", "An element's sites are numbered as they come in the structure.", "The remaining notes are on the crystal's structure and ground state.", "In our tests on oxides, the gap in r²SCAN with a U missed measured ones by 0.5 eV on average, and was about as often too wide as too narrow.", "r²SCAN+U can choose the wrong magnetic order, or give one to a crystal that really has none."], "caution": "Some of these results are doubtful; see the notes after them.", "values": {"anisotropy_constant_MJ_per_m3": 0.05, "anisotropy_energy_meV_per_magnetic_atom": 0.046, "easy_axis": "[−0.37 0.09 1]", "hard_axis": "[0.24 1 0.08]", "direction_is_clear_of_the_known_error": false, "orbital_moments_μB": {"spins along [−0.37 0.09 1]": {"Mn": -0.016}, "spins along [1 −0.61 0.52]": {"Mn": -0.016}}}, "structure": {"cell": {"a": 7.866, "b": 5.122, "c": 7.31, "beta": 94.16}, "sites": [["Sr", "2a", 0, 0, 0], ["Mn", "2c", 0, 0, 0.5], ["P", "4i", 0.3686, 0, 0.7062], ["O", "4i", 0.2338, 0, 0.5455], ["O", "4i", 0.3086, 0, 0.8976], ["O", "8j", 0.017, 0.2535, 0.3115]], "relaxed_in": "r²SCAN+U (U = 1.7 eV on Mn)", "starting_structure": "a calculated one from the Open Quantum Materials Database"}, "ground_state": {"method": "r²SCAN+U", "program": "dft", "energy_above_hull_meV_per_atom": 0, "magnetic_order": "antiferromagnetic"}, "notes_on_the_results": {"notes": ["Spin–orbit coupling is added to the collinear state by second variation. In r²SCAN the spin moments within atomic spheres are Mn ±2.44, O1 ±0.04 μB. This calculation leaves out the U, so its moments and gap differ from the ground state's. Without spin–orbit coupling, and on a rough k-mesh, the gap is about 2.3 eV.", "The easiest direction comes out as [−0.37 0.09 1]. Spins along [1 −0.61 0.52] cost 0.046 meV per magnetic atom more, and along [0.24 1 0.08], the hardest, 0.075. The barrier between the first two is K = 0.050 MJ/m³. K is less than semilocal functionals usually miss by in an insulator, so which direction is easier isn't settled. The order has less symmetry than the crystal, and this is for the domain whose spins are reversed by the shortest step along [110] and kept by that along [1 −1 0].", "In meV per magnetic atom, the energy along [1 −0.61 0.52] less that along [−0.37 0.09 1] is made of +0.054 from spin–orbit coupling in second variation and −0.008 from the dipolar fields between the atoms (without a sample's shape). Half the change in each element's spin–orbit energy is Sr −0.001, Mn +0.046, P +0.001, O +0.009. That splits what two elements cause together equally between them, and would add up to the first part if second order were exact.", "Orbital moments are means over a site's atoms, projected on orthogonalised (Löwdin) atomic orbitals, in second variation, and positive where parallel to the atom's spin.", "The dipolar part is summed over the spin density of the run without spin–orbit coupling. It leaves out each atom's field on itself, taking an atom to be all the points that lie nearest to it. With touching spheres as the atoms, it would be −0.006 meV per magnetic atom, in place of −0.008.", "In its projected form, r²SCAN sees the spin density only along the direction that is being tested, so a tilt of the spins away from that direction has no exchange field.", "The finest k-mesh has 360 points, with a smearing of 0.05 eV. The directions are compared by their free energies at that smearing. The PAW data and the cutoff, of 594 eV, are the defaults of the DFT code."]}, "run_times": {"this_property": ["r²SCAN single point (24 atoms, 45 k-points, spin-polarised): 48 s on 4 vCPUs (Intel Xeon).", "NumPy and SciPy, dipolar sum over the spin density: 20 s on 4 vCPUs (Intel Xeon).", "r²SCAN single point with force-theorem magnetic anisotropy, continued from the converged state (24 atoms, 45 k-points, 360-point k-mesh for the non-self-consistent bands, spin-polarised): 16 min on 4 vCPUs (Intel Xeon).", "Together these used 68 vCPU-minutes."]}}